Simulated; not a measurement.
{"formula": "Mg3NpN4", "space_group": "I4/mmm", "property": "relaxed structure and formation energy", "method": {"name": "r²SCAN", "program": "dft", "known_error": "On compounds of Pa to Cm in our tests, with or without rVV10, it missed over 50 measured formation enthalpies by 0.07 to 0.08 eV per atom and 147 volumes by 2.2% on average."}, "notes": ["A learned potential took the relaxation's first steps, and DFT finished it. No distortion of lower symmetry was looked for, except any that an order of spins or orbitals brings, so the crystal may be unstable against one.", "The values with spin–orbit coupling rest on a further run, with no atom moved and the spins started along c. All the others leave it out. With Pa to Cm we haven't tested the coupling's effect on the formation energy against measurement, and it can differ much between functionals and between programs.", "The hull is built from a list of measured and predicted phases of these elements, in the same method. Most of those were relaxed by a learned potential and then loosely by DFT, which in a few left the potential's cell as it was.", "In our tests the cohesive energies of Th to Cm missed by up to 1 eV per atom.", "A label such as Mg1 counts that element's sites, in the structure's order.", "The formation energy is relative to hcp Mg, α-Np and N₂ molecules.", "A partly filled 5f shell has several states in r²SCAN, and a calculation can end in one that is up to 0.1 eV per atom above the lowest, with another gap and another ranking of the magnetic orders.", "The moments on neptunium are the spins alone, without the orbital moment, which opposes the spin and is usually as large or larger. The real moments on neptunium, and their order, may be quite different, or they may vanish.", "Neptunium has no stable isotope, so this crystal is radioactive.", "With spin–orbit coupling a gap in r²SCAN is usually too narrow, so it needn't be nearer the real one than the gap without.", "r²SCAN can choose the wrong magnetic order, or give one to a crystal that really has none."], "structure": {"cell": {"a": 4.54, "c": 8.716}, "sites": [["Mg", "2a", 0, 0, 0], ["Mg", "4d", 0, 0.5, 0.25], ["Np", "2b", 0, 0, 0.5], ["N", "4c", 0, 0.5, 0], ["N", "4e", 0, 0, 0.2695]], "relaxed_in": "r²SCAN", "before_relaxation": {"source": "a guess, made by putting other elements into another crystal's structure, and relaxing or resizing it with learned potentials", "space_group": "I4/mmm", "cell": {"a": 4.545, "c": 8.816}, "sites": [["Mg", "2a", 0, 0, 0], ["Mg", "4d", 0, 0.5, 0.25], ["Np", "2b", 0, 0, 0.5], ["N", "4c", 0, 0.5, 0], ["N", "4e", 0, 0, 0.2722]]}}, "values": {"formation_energy_eV_per_atom": -1.246, "energy_above_hull_meV_per_atom": 0, "cohesive_energy_eV_per_atom": 4.83, "band_gap_eV": 1.23, "gap_is_direct": true, "least_direct_gap_eV": 1.23, "density_g_per_cm3": 6.77, "volume_Å3_per_atom": 11.23, "magnetic_order": "antiferromagnetic", "kind_of_order_is_decided_in_this_method": true, "net_moment_μB_per_formula_unit": 0.0, "formation_energy_with_spin_orbit_eV_per_atom": -1.272, "band_gap_with_spin_orbit_eV": 0.78, "dimensions_of_bonding": 3, "is_polar": false, "nearest_neighbours_Å": {"Np–N": 2.01, "Mg–N": 2.18}, "neighbours": {"Mg1": "6 N (4 at 2.27 and 2 at 2.35 Å) [MgN₆ octahedron]", "Mg2": "6 N (2 at 2.18 and 4 at 2.28 Å) [MgN₆ octahedron, angles 86 to 94°]", "Np": "6 N (2 at 2.01 and 4 at 2.27 Å, the nearest two 180° apart) [NpN₆ octahedron, uneven bonds]", "N1": "4 Mg (2 at 2.18 and 2 at 2.27 Å) and 2 Np at 2.27 Å", "N2": "1 Np at 2.01 Å and 5 Mg (4 at 2.28 and 1 at 2.35 Å)"}, "shortest_distances_of_other_pairs_Å": {"Mg–Mg": 3.15, "Mg–Np": 3.15}, "lowest_mixture_of_other_formulas": [{"formula": "Mg4NpN5", "space_group": "I4/m", "share_of_atoms": 0.75, "formation_energy_eV_per_atom": -1.116, "structure_is_from": "Alexandria"}, {"formula": "Mg3N2", "space_group": "Ia-3", "share_of_atoms": 0.125, "formation_energy_eV_per_atom": -0.922, "structure_is_from": "the Materials Project"}, {"formula": "Np2N3", "space_group": "Ia-3", "share_of_atoms": 0.125, "formation_energy_eV_per_atom": -1.549, "structure_is_from": "the Materials Project"}], "energy_above_that_mixture_meV_per_atom": -100}, "notes_on_the_results": {"notes": ["Through its 6 N, Mg1 shares edges with 8 Mg and 4 Np, and corners with 4 Mg (Mg–N–Mg 180°) and 2 Np. Through its 6 N, Mg2 shares edges with 8 Mg and 4 Np, and corners with 6 Mg (Mg–N–Mg 171 to 180°). Through its 6 N, Np shares edges with 12 Mg, and corners with 2 Mg and 4 Np (Np–N–Np 180°).", "Another structure of this formula, one from Alexandria in space group P2/c, lies 56 meV per atom above the crystal.", "The relaxed crystal is itself among the listed phases, one built by analogy with a form of Ca₃UN₄.", "Its gap is called direct or indirect in the zone of the magnetic cell, which is twice as large as the crystal's primitive cell and folds its bands. r²SCAN puts the filled 5f levels of neptunium too high and the empty ones too low, so the real gap may be much wider than r²SCAN's."]}, "run_times": {"relaxation_and_ground_state": ["The learned potential PET-OMat, first guess at the structure, which DFT may not use (8 atoms): 13 s on 4 vCPUs (Intel Xeon).", "r²SCAN single point, 9 runs: from 5 s (8 atoms, 200 k-points, light settings) to 26 s (16 atoms, 128 k-points, spin-polarised, light settings) on 4 vCPUs, summing to 2.3 min.", "r²SCAN single point, 5 runs (16 atoms, spin-polarised): from 9 s to 22 s (both of those: 128 k-points, light settings) on 16 vCPUs, summing to 66 s.", "r²SCAN relaxation (8 atoms, 200 k-points, spin-polarised, 5 steps): 25 s on 4 vCPUs (AMD EPYC).", "r²SCAN relaxation (16 atoms, 216 k-points, spin-polarised, 4 steps): 30 s on 16 vCPUs (AMD EPYC).", "r²SCAN single point with band energies, 2 runs (16 atoms, 216 k-points, spin-polarised): 11 s (bands at 8 k-points) and 16 s (bands at 76 k-points) on 16 vCPUs (AMD EPYC).", "r²SCAN single point with band energies (16 atoms, 36 k-points, bands at 12 k-points, spin-polarised): 20 s on 4 vCPUs (Intel Xeon).", "r²SCAN+SOC single point with band energies, 2 runs (16 atoms, 36 k-points): 37 s (bands at 12 k-points) and 2.0 min (with a search for the band edges over many further k-points) on 16 vCPUs (AMD EPYC).", "Together these used 87 vCPU-minutes."]}}